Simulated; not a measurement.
{"formula": "Ni5Pd6Cu", "space_group": "Immm", "property": "plasma frequency and Fermi velocity", "method": {"name": "r²SCAN", "program": "The DFT code and BoltzTraP2 26.3.1", "known_error": "In our tests on 28 metals, its plasma frequencies missed the measured ones by 13% in the median and were mostly too high, most of all in the magnets Fe and FeSn, at 1.7 and 2.6 times the measured."}, "notes": ["The sums over the Fermi surface are at 300 K, without spin–orbit coupling. The plasma frequency is Drude's, unscreened. All electrons are taken to have one mean free path λ, which isn't calculated. Correlations that make electrons heavier are left out.", "These are the figures of the magnetic order that is given, and can change much with that order.", "The remaining notes are on the crystal's structure and ground state.", "r²SCAN can give a metal moments that are too large, or that the real one lacks, and can choose the wrong order."], "caution": "Some of these results are doubtful; see the notes after them.", "structure": {"cell": {"a": 3.826, "b": 7.076, "c": 11.498}, "sites": [["Ni", "2a", 0, 0, 0], ["Ni", "4i", 0, 0, 0.3311], ["Ni", "4j", 0.5, 0, 0.1661], ["Pd", "4h", 0, 0.2508, 0.5], ["Pd", "8l", 0, 0.25, 0.1672], ["Cu", "2d", 0.5, 0, 0.5]], "relaxed_in": "r²SCAN", "starting_structure": "a calculated one from the Alexandria database"}, "values": {"plasma_frequency_eV": 5.53, "rms_fermi_velocity_1e5_m_per_s": 3.7, "resistivity_times_mean_free_path_1e-16_ohm_m2": 8.87, "lowest_plasma_frequency_eV": 5.47, "highest_plasma_frequency_eV": 5.6, "resistivity_times_mean_free_path_along_best_axis_1e-16_ohm_m2": 8.4, "resistivity_times_mean_free_path_along_worst_axis_1e-16_ohm_m2": 9.2, "spin_polarisation_of_current_percent": 56}, "ground_state": {"method": "r²SCAN", "program": "dft", "energy_above_hull_meV_per_atom": 51, "magnetic_order": "ferromagnetic"}, "notes_on_the_results": {"notes": ["The plasma frequency is 5.60 eV along a, 5.52 along c and 5.47 along b, with a root mean square of 5.53.", "The resistivity times λ is 8.40 × 10⁻¹⁶ Ω m² along a, 9.07 along b and 9.20 along c, with a harmonic mean of 8.87.", "The mean plasma frequency is 4.88 eV for the majority spin and 2.60 eV for the minority spin, which add in squares. In these sums the two spins have 0.13 and 0.97 states per eV and atom, with root-mean-square velocities of 9.45 and 1.85 × 10⁵ m/s. With one relaxation time, the current's spin polarisation is 56%, in favour of the majority spin.", "A check of the slopes at some points suggests that the interpolation makes the plasma frequency about 4% too low."]}, "run_times": {"this_property": ["r²SCAN single point with band energies, 67 runs (12 atoms, 540 k-points, spin-polarised): from 28 s (bands at 303 k-points) to 2.5 min (bands at 319 k-points) on 16 vCPUs, summing to 66 min.", "BoltzTraP2, band interpolation and Boltzmann transport, 4 runs (12 atoms): from 47 s (21 bands, 98 irreducible k-points) to 68 s (24 bands, 1,513 irreducible k-points) on 4 vCPUs, summing to 3.7 min.", "BoltzTraP2, band interpolation and Boltzmann transport, 2 runs (12 atoms, 24 bands): 2.0 min (4,246 irreducible k-points) and 11 min (12,423 irreducible k-points) on 32 vCPUs.", "Together these used 25 vCPU-hours."]}}